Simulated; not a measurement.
{"formula": "CrPS4", "space_group": "P-1", "property": "magnetic ground state among collinear orders", "method": {"name": "r²SCAN+rVV10", "program": "dft", "known_error": "On insulators without a U in our tests, it told rightly whether a magnet has a net moment or is an antiferromagnet in 124 of 135, missed measured ordered moments by 0.4 μB on average, and gave an order to 9 of 22 that really have none. Its competing phases and elements may have used any of our builds. Put on one zero, their energies agreed within 0.13 meV per atom in nine of ten, but about one magnetic run in fifty ended in another state."}, "notes": ["The moments are spins alone, and a site's is that within a sphere whose radius is about 0.4 of its atom's shortest bond.", "A label such as S2 counts that element's sites, in the structure's order.", "Without a U, the gap in r²SCAN+rVV10 of a compound with moments on an open d shell can be several times too narrow."], "caution": "Some of these results are doubtful; see the notes after them.", "values": {"magnetic_order": "antiferromagnetic", "kind_of_order_is_decided_in_this_method": true, "net_moment_μB_per_formula_unit": 0.0, "site_moments_μB": {"Cr": [2.78, -2.78], "S2": [0.05, -0.05], "S4": [0.05, -0.05]}, "list_of_orders": [{"order": "the ground state's order (spins opposed in none of the Cr–Cr pairs at 3.65 Å, all at 5.77 Å and none at 6.19 Å)", "energy_meV_per_magnetic_atom": -0.7}, {"order": "spins opposed in none of the Cr–Cr pairs at 3.65 Å, all at 5.77 Å and all at 6.19 Å", "energy_meV_per_magnetic_atom": -0.7}, {"order": "spins opposed in none of the Cr–Cr pairs at 3.65 Å, none at 5.77 Å and all at 6.19 Å", "energy_meV_per_magnetic_atom": -0.2}, {"order": "parallel spins", "energy_meV_per_magnetic_atom": 0}, {"order": "spins opposed in all of the Cr–Cr pairs at 3.65 Å, all at 5.77 Å and all at 6.19 Å", "energy_meV_per_magnetic_atom": 35}]}, "structure": {"cell": {"a": 5.846, "b": 6.639, "c": 6.848, "alpha": 85.11, "beta": 80.77, "gamma": 89.89}, "sites": [["Cr", "2i", 0.2273, 0.3811, 0.1218], ["P", "2i", 0.2915, 0.7191, 0.7781], ["S", "2i", 0.0601, 0.7358, 0.5916], ["S", "2i", 0.0755, 0.7237, 0.0529], ["S", "2i", 0.4375, 0.0917, 0.247], ["S", "2i", 0.4524, 0.4377, 0.7838]], "relaxed_in": "r²SCAN+rVV10", "starting_structure": "a calculated one from the Alexandria database"}, "ground_state": {"method": "r²SCAN+rVV10", "program": "dft", "energy_above_hull_meV_per_atom": 48}, "notes_on_the_results": {"notes": ["By their coarse meshes of k-points, the list's energies can be several meV off.", "The crystal lies 48 meV per atom above another structure of this formula, in space group C2/m.", "Spins are parallel out to 3.65 Å, and opposed in all of the Cr–Cr pairs at 5.77 Å and in none at 5.85 Å. The spins form (001) layers 1.6 to 5.1 Å apart, two up and two down.", "This is the lowest state found from 23 collinear starts. The list's distances and energies, per Cr, are from rougher runs with fewer k-points, on the structure relaxed from parallel spins. With the full k-points, and relaxed only where that promised a gain, this state lies 0.7 meV per Cr below parallel spins. Relaxing this order promised next to no gain, so its structure is the one to which the parallel start relaxed. The list leaves out further states, from +8.5 up."]}}